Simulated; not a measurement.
{"formula": "MnRhIrO6", "space_group": "P-31c", "property": "orbital make-up of the electronic states", "method": {"name": "r²SCAN+U (U = 1.7 eV on Mn), with Löwdin's projections of the states", "program": "our DFT code", "known_error": "In our tests on eleven compounds of Cr to Ni, VASP's U, which acts on other orbitals than our DFT code's, gave the d states 1 to 9 points more of the valence edge, in one made the lowest empty state another band's, and moved the d states' centre up by up to 0.4 eV and the anion's p down by up to 0.6 in the five where those were compared, while another choice of orbitals often changes a share by 10 to 60% of itself."}, "notes": ["Our DFT code projects the states on free atoms' orbitals, made orthogonal by Löwdin's method, and our own script averages over energy, so counts and shares are approximate.", "A shell's centre is the mean energy of the middle 80% of its filled states, over all its element's atoms, and its marks are the means around their 10% and 90% points. Its count includes its share of the bonds, so a formally empty shell has one too.", "What a shell has below the lowest energy that is counted, as in the 2s bands of N, O and F, is left out, so its count can be short.", "Energies are from the Fermi level, and states are counted down to −12 eV. A shell may have gaps between its marks, so its centre is a mean and needn't be a level. Weight in a distant band can pull a mark far out, and the centre too.", "The U lowers the filled states of the shell that it acts on and raises the empty ones, so these figures depend on its size.", "Densities of states are of both spins, and are converged to about 5%, except beside narrow peaks and in dips. Those at the Fermi level are averaged over about 0.1 eV, so beside a steep edge they take in its tail.", "The rest of the states lies in shells that aren't named, such as most elements' outer s, or in no orbital, as between the atoms. Most metals' empty p shells aren't projected on, so their neighbours' counts and shares take in part of that weight.", "These states are calculated without spin–orbit coupling, which would split Ir 5d.", "The remaining notes are on the crystal's structure and ground state.", "The magnetic orders were compared without spin–orbit coupling, which is strong on Rh and Ir, and can change which is lowest.", "r²SCAN+U can choose the wrong magnetic order, or give one to a crystal that really has none."], "caution": "The crystal's structure or ground state is in some doubt; see the notes after the results.", "structure": {"cell": {"a": 5.034, "c": 8.692}, "sites": [["Mn", "2b", 0, 0, 0], ["Rh", "2c", "1/3", "2/3", 0.25], ["Ir", "2d", "2/3", "1/3", 0.25], ["O", "12i", 0.0043, 0.3487, 0.6265]], "relaxed_in": "r²SCAN+U (U = 1.7 eV on Mn)", "starting_structure": "a calculated one from the Alexandria database"}, "values": {"filled_shells": {"Mn 3d": {"electrons_per_atom": 4.9, "centre_eV": -3.74, "lower_mark_eV": -6.4, "upper_mark_eV": -1.1}, "Rh 4d": {"electrons_per_atom": 7.0, "centre_eV": -3.48, "lower_mark_eV": -7.1, "upper_mark_eV": -0.5}, "Ir 5d": {"electrons_per_atom": 6.3, "centre_eV": -4.54, "lower_mark_eV": -7.5, "upper_mark_eV": -0.6}, "O 2p": {"electrons_per_atom": 4.8, "centre_eV": -4.31, "lower_mark_eV": -7.2, "upper_mark_eV": -1.1}}, "states_at_the_fermi_level_per_eV_per_atom": 0.34, "mean_states_per_eV_per_atom_in_ranges_from_the_fermi_level": {"−1.5 to 0 eV": 0.66, "−0.3 to 0 eV": 0.53, "0 to 0.3 eV": 0.3, "0 to 1.5 eV": 0.3}, "shares_at_the_fermi_level_percent": {"O 2p": 44, "Rh 4d": 25, "Ir 5d": 14, "Mn 3d": 13, "the rest": 4}, "states_at_the_fermi_level_per_eV_per_atom_of_its_element": {"Mn 3d": 0.39, "Rh 4d": 0.74, "Ir 5d": 0.42, "O 2p": 0.22}}, "ground_state": {"method": "r²SCAN+U", "program": "our DFT code", "energy_above_hull_meV_per_atom": 153, "magnetic_order": "ferrimagnetic", "kind_of_order_is_decided_in_this_method": false}, "notes_on_the_results": {"notes": ["Within 1.5 eV of the Fermi level the density of states, per eV and atom and averaged over about 0.1 eV, is highest (0.79) at −0.35 eV. It stays above half of that from −2.08 to −0.08 eV, which reaches beyond those 1.5 eV. Within 1.5 eV of the Fermi level it is lowest (0.000) at the upper end of that range.", "The remaining notes are on the crystal's structure and ground state.", "The electrons with a U may settle in several states, and this is the lowest that a search found in this cell.", "The crystal comes out as a metal with its U, which suits insulators: a U favours moments, and an order of charges or orbitals that would open a gap can be missed."]}, "run_times": {"this_property": ["Our DFT code, r²SCAN+U single point with density of states (18 atoms, 256 k-points, 1,800-point k-mesh for the density of states, spin-polarised): 57 s on 16 vCPUs (AMD EPYC)."]}}